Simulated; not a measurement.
{"formula": "Pt2B", "space_group": "P6_3/mmc", "property": "relaxed structure and ground state", "method": {"name": "PBE+D3", "program": "dft", "in_general": "The crystal is relaxed with density functional theory in a plane-wave PAW code, using PBE+D3, with spin. That is PBE, a GGA functional, with the D3(BJ) correction for dispersion forces. DFT starts from a learned potential's guess (PET-MAD or PET-OMat) where that lies near the starting structure, and from the starting structure too where the guess goes far. A few collinear magnetic orders are tried wherever a moment survives, and the relaxation keeps the starting symmetry unless such an order lowers it. All this is at 0 K, for perfectly ordered crystals, without zero-point energy, spin–orbit coupling or a Hubbard U."}, "values": {"volume_Å3_per_atom": 12.59, "density_g_per_cm3": 17.62, "formation_energy_eV_per_atom": -0.173, "band_gap_eV": 0.0, "magnetic_order": "none"}, "structure": {"cell": {"a": 2.904, "c": 10.348}, "sites": [["Pt", "4f", "1/3", "2/3", 0.6154], ["B", "2c", "1/3", "2/3", 0.25]], "relaxed_in": "PBE+D3", "starting_structure": "a calculated one from the Materials Project", "before_relaxation": {"space_group": "P6_3/mmc", "cell": {"a": 2.928, "c": 10.357}, "sites": [["Pt", "4f", "1/3", "2/3", 0.6162], ["B", "2c", "1/3", "2/3", 0.25]]}}, "notes_on_the_results": {"notes": ["Relaxed Pt₂B: space group P6_3/mmc, 6 atoms in the primitive cell, 12.59 Å³ per atom, 17.62 g/cm³", "Neighbours: Pt has 3 B at 2.18 Å and 10 Pt (1 at 2.79, 6 at 2.90 and 3 at 2.92 Å). B has 6 Pt at 2.18 Å [BPt₆ trigonal prism].", "Formation energy: −0.173 eV per atom, from fcc Pt (space group Fm-3m) and α-rhombohedral B (space group R-3m).", "Magnetism: no moments. No lower state came from starting with parallel spins.", "Band gap (PBE+D3): none, so it is a metal. The density of states at the Fermi level, averaged over about 0.1 eV, is 0.62 per eV per atom."], "on_the_method": {"caveats": ["This is the hexagonal structure that was first published. A later study finds Pt₂B to be monoclinic."]}}, "run_times": {"this_calculation": ["PBE+D3 single point, 5 runs (6 atoms): from 5 s (192 k-points, spin-polarised) to 7 s (576 k-points, spin-polarised, light settings) on 4 vCPUs, summing to 28 s.", "PBE+D3 relaxation (6 atoms, 676 k-points, 6 steps): 11 s on 4 vCPUs (AMD EPYC).", "PBE+D3 single point with band energies (6 atoms, 784 k-points, bands at 248 k-points): 11 s on 4 vCPUs (AMD EPYC).", "s-dftd3, D3 dispersion energies at several volumes (6 atoms): 1 s on 4 vCPUs (AMD EPYC).", "Together these used 3.4 vCPU-minutes."]}}